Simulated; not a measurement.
{"formula": "Ca3MoO6", "space_group": "R-3", "property": "elastic stiffness", "method": {"name": "r²SCAN, from the stresses under strains of about 1% with the atoms relaxed, at 0 K", "program": "dft", "known_error": "In our tests of r²SCAN on semiconductors and insulators without moments, the bulk modulus was typically 6% from the measured one (167 crystals), and the shear modulus 4%, mostly too high (57)."}, "notes": ["The constants are the independent ones, in Voigt's notation, with x along a and y in the plane of a and b.", "The first three moduli are a polycrystal's, as Hill's means of Reuss's and Voigt's bounds, and they give the sound speeds and the Debye temperature. The hydrostatic bulk modulus is a single crystal's, in the limit of zero pressure. The minimum conductivity is Cahill's estimate of what vibrations alone would carry in the same solid fully disordered, at high temperature, and isn't the crystal's.", "An elastically stable crystal can still have unstable vibrations.", "The remaining notes are on the crystal's structure and ground state.", "The gap in r²SCAN is typically 20 to 30% too narrow, by our tests."], "values": {"bulk_modulus_GPa": 118, "shear_modulus_GPa": 51.5, "young_modulus_GPa": 135, "poisson_ratio": 0.31, "elastically_stable": true, "elastic_constants_GPa": {"C11": 203, "C12": 74.4, "C13": 86.7, "C33": 161, "C44": 46.9, "C14": -0.5, "C15": 8.8}, "density_g_per_cm3": 3.76, "hydrostatic_bulk_modulus_GPa": 117, "bulk_modulus_bounds_GPa": [117, 118], "shear_modulus_bounds_GPa": [50.1, 52.8], "universal_anisotropy_index": 0.27, "bulk_over_shear_modulus": 2.28, "young_moduli_along_x_y_z_GPa": [149, 149, 107], "linear_compressibilities_along_x_y_z_per_TPa": [2.52, 2.52, 3.5], "longitudinal_sound_speed_km_per_s": 7.04, "transverse_sound_speed_km_per_s": 3.7, "mean_sound_speed_km_per_s": 4.14, "debye_temperature_K": 514, "minimum_lattice_thermal_conductivity_W_per_m_K": 1.4}, "structure": {"cell": {"a": 9.346, "c": 10.937}, "sites": [["Ca", "18f", 0.0423, 0.27, 0.2047], ["Mo", "3a", 0, 0, 0], ["Mo", "3b", 0, 0, 0.5], ["O", "18f", 0.0264, 0.1775, 0.8961], ["O", "18f", 0.0269, 0.185, 0.4037]], "relaxed_in": "r²SCAN", "starting_structure": "a calculated one from the Alexandria database"}, "ground_state": {"method": "r²SCAN", "program": "dft", "energy_above_hull_meV_per_atom": 0, "magnetic_order": "none"}, "run_times": {"this_property": ["r²SCAN relaxation in a fixed cell for the elastic constants, 5 runs (20 atoms, 81 k-points): from 11 s (3 steps) to 66 s (5 steps) on 16 vCPUs, summing to 3.3 min."]}}